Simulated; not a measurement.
{"formula": "LaMg2Bi2", "space_group": "P-3m1", "property": "relaxed structure and formation energy", "method": {"name": "r²SCAN+rVV10", "program": "dft"}, "notes": ["A learned potential took the relaxation's first steps, and DFT finished it. No distortion of lower symmetry was looked for, except any that an order of spins or orbitals brings, so the crystal may be unstable against one.", "The values with spin–orbit coupling rest on a further run, with no atom moved. All the others leave it out. In our tests on four compounds of Pb, formation energies lay 0.12 eV per atom below measured enthalpies on average without the coupling, and 0.03 below with it.", "The hull is built from a list of measured and predicted phases of these elements, in the same method. Most of those were relaxed by a learned potential and then loosely by DFT, which in a few left the potential's cell as it was.", "Without spin–orbit coupling, which lowers free atoms of Tl, Pb, Bi and Po, the cohesive energy is too high.", "The states at the Fermi level are averaged over about 0.1 eV.", "The formation energy is relative to double hcp La, hcp Mg and rhombohedral Bi.", "Our list of phases has no other structure of this formula, so none was compared."], "values": {"formation_energy_eV_per_atom": -0.642, "energy_above_hull_meV_per_atom": 43, "cohesive_energy_eV_per_atom": 3.23, "band_gap_eV": 0.0, "states_at_fermi_level_per_eV_per_atom": 0.5, "unenhanced_sommerfeld_coefficient_mJ_per_K2_per_mol_of_atoms": 1.18, "density_g_per_cm3": 6.6, "volume_Å3_per_atom": 30.47, "magnetic_order": "none", "formation_energy_with_spin_orbit_eV_per_atom": -0.615, "band_gap_with_spin_orbit_eV": 0.0, "states_at_fermi_level_with_spin_orbit_per_eV_per_atom": 0.51, "dimensions_of_bonding": 3, "is_polar": false, "nearest_neighbours_Å": {"Mg–Bi": 2.89, "La–Bi": 3.37}, "neighbours": {"La": "6 Bi at 3.37 Å and 6 Mg at 3.93 Å", "Mg": "4 Bi (3 at 2.89 and 1 at 2.96 Å), 3 Mg at 3.47 Å and 3 La at 3.93 Å", "Bi": "4 Mg (3 at 2.89 and 1 at 2.96 Å) and 3 La at 3.37 Å"}, "lowest_mixture_of_other_formulas": [{"formula": "LaMg3Bi3", "space_group": "R-3", "share_of_atoms": 0.7, "formation_energy_eV_per_atom": -0.604, "structure_is_by_analogy": true}, {"formula": "LaBi", "space_group": "Fm-3m", "share_of_atoms": 0.2, "formation_energy_eV_per_atom": -1.305, "structure_is_from": "the Materials Project"}, {"formula": "Mg", "share_of_atoms": 0.1}], "energy_above_that_mixture_meV_per_atom": 43}, "structure": {"cell": {"a": 4.779, "c": 7.701}, "sites": [["La", "1a", 0, 0, 0], ["Mg", "2d", "1/3", "2/3", 0.3634], ["Bi", "2d", "1/3", "2/3", 0.7478]], "relaxed_in": "r²SCAN+rVV10", "before_relaxation": {"source": "a calculated one from the Alexandria database", "space_group": "P-3m1", "cell": {"a": 4.886, "c": 7.637}, "sites": [["La", "1a", 0, 0, 0], ["Mg", "2d", "1/3", "2/3", 0.3581], ["Bi", "2d", "1/3", "2/3", 0.7517]]}}, "notes_on_the_results": {"notes": ["The relaxed crystal is itself among the listed phases, one from Alexandria.", "No lower state came from starting with parallel or opposed spins."], "on_the_method": {"known_error": "On compounds with a large volume per atom in our tests, it missed measured formation enthalpies by 0.06 eV per atom and volumes by 1.7% on average. Its competing phases and elements may have used any of our builds. Put on one zero, their energies agreed within 0.13 meV per atom in nine of ten, but about one magnetic run in fifty ended in another state."}}, "run_times": {"relaxation_and_ground_state": ["The learned potential PET-MAD, first guess at the structure, which DFT may not use (5 atoms): 10 s on 4 vCPUs (AMD EPYC).", "r²SCAN+rVV10 single point, 5 runs (5 atoms): from 8 s (288 k-points, light settings) to 10 s (288 k-points, spin-polarised, light settings) on 4 vCPUs (AMD EPYC), summing to 46 s.", "r²SCAN+rVV10 single point, 3 runs (10 atoms, 144 k-points, spin-polarised, light settings): 7 to 12 s each on 16 vCPUs (AMD EPYC), summing to 28 s.", "r²SCAN+rVV10 relaxation (5 atoms, 288 k-points, 4 steps): 11 s on 4 vCPUs (AMD EPYC).", "r²SCAN+rVV10 single point with band energies (5 atoms, 320 k-points, bands at 190 k-points): 6 s on 16 vCPUs (AMD EPYC).", "r²SCAN+rVV10 single point with density of states (5 atoms, 144 k-points, 1,152-point k-mesh for the density of states): 8 s on 4 vCPUs (AMD EPYC).", "r²SCAN+rVV10+SOC single point with density of states (5 atoms, 144 k-points, 1,152-point k-mesh for the density of states): 13 s on 16 vCPUs (AMD EPYC).", "Together these used 18 vCPU-minutes."]}}